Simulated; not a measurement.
{"formula": "Ag3SbBr2F6", "space_group": "C2/m", "property": "effective masses", "method": {"name": "r²SCAN without spin–orbit coupling or phonons, as the bare bands' conductivity masses, averaged over each edge's carriers at 300 K", "program": "The DFT code and BoltzTraP2 26.3.1", "known_error": "In our tests against HSE06 with spin–orbit coupling, r²SCAN's mean masses were 8% off for the electrons of 12 semiconductors and 13% off for the holes of nine, which were mostly too light."}, "notes": ["A carrier's mass is the harmonic mean over directions.", "The distance to the next band is the least at one k-point, among the states within 0.1 eV of the edge.", "Coordinates of k are in the reciprocal axes of the conventional cell.", "The remaining notes are on the crystal's structure and ground state.", "r²SCAN puts Cu's and Ag's filled d levels too high, so such a compound's gap is typically 1 to 2 eV too narrow, and can close."], "values": {"electron_mass_mₑ": 0.45, "electron_masses_by_direction_mₑ": {"at 20° from [101]": 0.39, "along b": 0.44, "at 32° from [10−1]": 0.56}, "electron_density_of_states_mass_mₑ": 0.45, "effective_density_of_conduction_states_at_300_K_per_cm3": 7.6e+18, "conduction_bottom_at": "Γ", "distance_to_the_next_conduction_band_eV": 2.33, "hole_mass_mₑ": 1.4, "hole_masses_by_direction_mₑ": {"at 10° from the normal to the ab plane": 1.1, "along b": 1.1, "at 10° from a": 3.0}, "hole_density_of_states_mass_mₑ": 2.0, "effective_density_of_valence_states_at_300_K_per_cm3": 7.1e+19, "valence_top_at": "zone-boundary point k = (1, 0, −0.5)", "distance_to_the_next_valence_band_eV": 0.15}, "structure": {"cell": {"a": 13.752, "b": 7.054, "c": 4.722, "beta": 92.15}, "sites": [["Ag", "2a", 0, 0, 0], ["Ag", "4f", 0.25, 0.25, 0.5], ["Sb", "2d", 0, 0.5, 0.5], ["Br", "4i", 0.1865, 0, 0.1392], ["F", "4i", 0.3896, 0, 0.7284], ["F", "8j", 0.0602, 0.3072, 0.7266]], "relaxed_in": "r²SCAN", "starting_structure": "a calculated one from the Alexandria database"}, "ground_state": {"method": "r²SCAN", "program": "dft", "energy_above_hull_meV_per_atom": 2, "magnetic_order": "none"}, "run_times": {"this_property": ["r²SCAN single point with band energies, 5 runs (12 atoms, 48 k-points): from 6 s to 28 s (both of those: bands at 320 k-points) on 16 vCPUs, summing to 70 s.", "r²SCAN single point with band energies (12 atoms, 48 k-points, bands at 46 k-points): 17 s on 4 vCPUs (Intel Xeon).", "BoltzTraP2, band interpolation and Boltzmann transport (12 atoms, 4 bands, 630 irreducible k-points): 24 s on 4 vCPUs (AMD EPYC).", "Together these used 21 vCPU-minutes."]}}